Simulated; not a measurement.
{"series": "A free film of a compound in the phase polar orthorhombic (Pca2₁) with (100) faces, 6 layers of cations thick, in a 1×2 cell, at its crystal's own lattice, bare, doped with 1 × (1 Ti for the host's cation) in the cell", "what_changes": "the compound", "about": "These values are gathered from the members' own records, and the series may have further members that aren't given here. A pair of members is compared in the methods that have both. The methods disagree on it if two put it in opposite orders, each by more than any stated margin, and it's otherwise too close to tell if one is within that margin. Signs are counted likewise. A percentage is null where the mean size is within the margin. Agreement between methods doesn't show that they're right.", "quantities": [{"quantity": "the segregation energy from the middle to the top layer, in eV for each atom of the first-named dopant", "methods_and_checks": ["Single points, in VASP unless another code is named, on r²SCAN+rVV10 structures that the learned potential PET-MAD searched, at 0 K with static nuclei. One-shot HSE06 is HSE06's energy and levels on r²SCAN+rVV10's orbitals, without self-consistency. Each member is in the lowest form that was found to keep its phase and its dopants' depth, and their sites in those needn't be alike. r²SCAN+rVV10's segregation energies, against 4 estimated from annealed surfaces (Y in ZrO2 and Al2O3, Ca in MgO and Mg in Al2O3): 143% off on average (our mark is 50%), and 3 are too large in size; 4 of 4 have the right sign. This missed our marks. Their trends across dopants, and the solution energies, are unchecked. A search with twice the effort, from another seed, found a lower form, by over 0.05 eV a cell, in 3 of 35 of the dopants' depths that keep their phase. The largest gain was 1.05 eV a cell, or 70% of their mean solution energy."], "members": [{"member": "HfO2", "note": "Its record lists doubts.", "r²SCAN+rVV10": -0.798, "r²SCAN": -0.742, "PBEsol": -0.916, "LDA": -1.053, "one-shot HSE06": -0.771}, {"member": "ZrO2", "note": "Its record lists doubts.", "r²SCAN+rVV10": -0.678, "r²SCAN": -0.646, "PBEsol": -0.883, "LDA": -1.023, "one-shot HSE06": -0.762}, {"member": "Hf0.5Zr0.5O2", "note": "Its record lists doubts. With the dopants in the middle, the bonds of a face's layer change by 0.36 Å, though the film passes our mark, so the values that count from it include that rearrangement.", "r²SCAN+rVV10": -0.663, "r²SCAN": -0.622, "PBEsol": -0.811, "LDA": -0.875, "one-shot HSE06": -0.7}], "agreement": {"margin": 0.03, "all methods": {"on_each_member's_sign": {"agree": 3, "disagree": 0}, "on_each_pair's_order": {"agree": 1, "disagree": 0, "too_close_to_tell": 2}}, "r²SCAN against r²SCAN+rVV10": {"on_each_member's_sign": {"agree": 3, "disagree": 0}, "on_each_pair's_order": {"agree": 2, "disagree": 0, "too_close_to_tell": 1}, "mean_difference": 0.043, "mean_absolute_difference_as_percent_of_the_mean_size": 6.0, "mean_absolute_difference_in_changes_between_members_as_percent_of_their_mean_size": 17.8}, "PBEsol against r²SCAN+rVV10": {"on_each_member's_sign": {"agree": 3, "disagree": 0}, "on_each_pair's_order": {"agree": 2, "disagree": 0, "too_close_to_tell": 1}, "mean_difference": -0.157, "mean_absolute_difference_as_percent_of_the_mean_size": 22.0, "mean_absolute_difference_in_changes_between_members_as_percent_of_their_mean_size": 64.4}, "LDA against r²SCAN+rVV10": {"on_each_member's_sign": {"agree": 3, "disagree": 0}, "on_each_pair's_order": {"agree": 1, "disagree": 0, "too_close_to_tell": 2}, "mean_difference": -0.271, "mean_absolute_difference_as_percent_of_the_mean_size": 38.0, "mean_absolute_difference_in_changes_between_members_as_percent_of_their_mean_size": 98.5}, "one-shot HSE06 against r²SCAN+rVV10": {"on_each_member's_sign": {"agree": 3, "disagree": 0}, "on_each_pair's_order": {"agree": 1, "disagree": 0, "too_close_to_tell": 2}, "mean_difference": -0.0313, "mean_absolute_difference_as_percent_of_the_mean_size": 6.9, "mean_absolute_difference_in_changes_between_members_as_percent_of_their_mean_size": 82.2}}}, {"quantity": "the segregation energy from the middle to the second layer, in eV for each atom of the first-named dopant", "methods_and_checks": ["Single points, in VASP unless another code is named, on r²SCAN+rVV10 structures that the learned potential PET-MAD searched, at 0 K with static nuclei. One-shot HSE06 is HSE06's energy and levels on r²SCAN+rVV10's orbitals, without self-consistency. Each member is in the lowest form that was found to keep its phase and its dopants' depth, and their sites in those needn't be alike. r²SCAN+rVV10's segregation energies, against 4 estimated from annealed surfaces (Y in ZrO2 and Al2O3, Ca in MgO and Mg in Al2O3): 143% off on average (our mark is 50%), and 3 are too large in size; 4 of 4 have the right sign. This missed our marks. Their trends across dopants, and the solution energies, are unchecked. A search with twice the effort, from another seed, found a lower form, by over 0.05 eV a cell, in 3 of 35 of the dopants' depths that keep their phase. The largest gain was 1.05 eV a cell, or 70% of their mean solution energy."], "members": [{"member": "HfO2", "note": "Its record lists doubts.", "r²SCAN+rVV10": -0.129, "r²SCAN": -0.104, "PBEsol": -0.119, "LDA": -0.138, "one-shot HSE06": -0.073}, {"member": "ZrO2", "note": "Its record lists doubts.", "r²SCAN+rVV10": -0.099, "r²SCAN": -0.064, "PBEsol": -0.086, "LDA": -0.142, "one-shot HSE06": -0.011}, {"member": "Hf0.5Zr0.5O2", "note": "Its record lists doubts. With the dopants in the middle, the bonds of a face's layer change by 0.36 Å, though the film passes our mark, so the values that count from it include that rearrangement.", "r²SCAN+rVV10": -0.024, "r²SCAN": -0.011, "PBEsol": -0.007, "LDA": 0.036, "one-shot HSE06": 0.009}], "agreement": {"margin": 0.03, "all methods": {"on_each_member's_sign": {"agree": 1, "disagree": 0, "too_close_to_tell": 2}, "on_each_pair's_order": {"agree": 1, "disagree": 0, "too_close_to_tell": 2}}, "r²SCAN against r²SCAN+rVV10": {"on_each_member's_sign": {"agree": 2, "disagree": 0, "too_close_to_tell": 1}, "on_each_pair's_order": {"agree": 2, "disagree": 0, "too_close_to_tell": 1}, "mean_difference": 0.0243, "mean_absolute_difference_as_percent_of_the_mean_size": 29.0, "mean_absolute_difference_in_changes_between_members_as_percent_of_their_mean_size": 21.0}, "PBEsol against r²SCAN+rVV10": {"on_each_member's_sign": {"agree": 2, "disagree": 0, "too_close_to_tell": 1}, "on_each_pair's_order": {"agree": 2, "disagree": 0, "too_close_to_tell": 1}, "mean_difference": 0.0133, "mean_absolute_difference_as_percent_of_the_mean_size": 15.9, "mean_absolute_difference_in_changes_between_members_as_percent_of_their_mean_size": 6.7}, "LDA against r²SCAN+rVV10": {"on_each_member's_sign": {"agree": 2, "disagree": 0, "too_close_to_tell": 1}, "on_each_pair's_order": {"agree": 2, "disagree": 0, "too_close_to_tell": 1}, "mean_difference": 0.00267, "mean_absolute_difference_as_percent_of_the_mean_size": 44.4, "mean_absolute_difference_in_changes_between_members_as_percent_of_their_mean_size": 98.1}, "one-shot HSE06 against r²SCAN+rVV10": {"on_each_member's_sign": {"agree": 1, "disagree": 0, "too_close_to_tell": 2}, "on_each_pair's_order": {"agree": 1, "disagree": 0, "too_close_to_tell": 2}, "mean_difference": 0.059, "mean_absolute_difference_as_percent_of_the_mean_size": 70.2, "mean_absolute_difference_in_changes_between_members_as_percent_of_their_mean_size": 52.4}}}, {"quantity": "the segregation energy from the second to the top layer, in eV for each atom of the first-named dopant", "methods_and_checks": ["Single points, in VASP unless another code is named, on r²SCAN+rVV10 structures that the learned potential PET-MAD searched, at 0 K with static nuclei. One-shot HSE06 is HSE06's energy and levels on r²SCAN+rVV10's orbitals, without self-consistency. Each member is in the lowest form that was found to keep its phase and its dopants' depth, and their sites in those needn't be alike. r²SCAN+rVV10's segregation energies, against 4 estimated from annealed surfaces (Y in ZrO2 and Al2O3, Ca in MgO and Mg in Al2O3): 143% off on average (our mark is 50%), and 3 are too large in size; 4 of 4 have the right sign. This missed our marks. Their trends across dopants, and the solution energies, are unchecked. A search with twice the effort, from another seed, found a lower form, by over 0.05 eV a cell, in 3 of 35 of the dopants' depths that keep their phase. The largest gain was 1.05 eV a cell, or 70% of their mean solution energy."], "members": [{"member": "HfO2", "note": "Its record lists doubts.", "r²SCAN+rVV10": -0.67, "r²SCAN": -0.637, "PBEsol": -0.797, "LDA": -0.916, "one-shot HSE06": -0.699}, {"member": "ZrO2", "note": "Its record lists doubts.", "r²SCAN+rVV10": -0.58, "r²SCAN": -0.582, "PBEsol": -0.797, "LDA": -0.882, "one-shot HSE06": -0.751}, {"member": "Hf0.5Zr0.5O2", "note": "Its record lists doubts. With the dopants in the middle, the bonds of a face's layer change by 0.36 Å, though the film passes our mark, so the values that count from it include that rearrangement.", "r²SCAN+rVV10": -0.638, "r²SCAN": -0.611, "PBEsol": -0.804, "LDA": -0.911, "one-shot HSE06": -0.708}], "agreement": {"margin": 0.03, "all methods": {"on_each_member's_sign": {"agree": 3, "disagree": 0}, "on_each_pair's_order": {"agree": 0, "disagree": 2, "too_close_to_tell": 1}}, "r²SCAN against r²SCAN+rVV10": {"on_each_member's_sign": {"agree": 3, "disagree": 0}, "on_each_pair's_order": {"agree": 1, "disagree": 0, "too_close_to_tell": 2}, "mean_difference": 0.0193, "mean_absolute_difference_as_percent_of_the_mean_size": 3.3, "mean_absolute_difference_in_changes_between_members_as_percent_of_their_mean_size": 38.9}, "PBEsol against r²SCAN+rVV10": {"on_each_member's_sign": {"agree": 3, "disagree": 0}, "on_each_pair's_order": {"agree": 0, "disagree": 0, "too_close_to_tell": 3}, "mean_difference": -0.17, "mean_absolute_difference_as_percent_of_the_mean_size": 27.0, "mean_absolute_difference_in_changes_between_members_as_percent_of_their_mean_size": 100.0}, "LDA against r²SCAN+rVV10": {"on_each_member's_sign": {"agree": 3, "disagree": 0}, "on_each_pair's_order": {"agree": 1, "disagree": 0, "too_close_to_tell": 2}, "mean_difference": -0.274, "mean_absolute_difference_as_percent_of_the_mean_size": 43.5, "mean_absolute_difference_in_changes_between_members_as_percent_of_their_mean_size": 62.2}, "one-shot HSE06 against r²SCAN+rVV10": {"on_each_member's_sign": {"agree": 3, "disagree": 0}, "on_each_pair's_order": {"agree": 0, "disagree": 2, "too_close_to_tell": 1}, "mean_difference": -0.09, "mean_absolute_difference_as_percent_of_the_mean_size": 14.3, "mean_absolute_difference_in_changes_between_members_as_percent_of_their_mean_size": 157.8}}}, {"quantity": "the solution energy in the middle, against the dopants' and the host's own compounds, in eV for each atom of the first-named dopant", "methods_and_checks": ["Single points, in VASP unless another code is named, on r²SCAN+rVV10 structures that the learned potential PET-MAD searched, at 0 K with static nuclei. One-shot HSE06 is HSE06's energy and levels on r²SCAN+rVV10's orbitals, without self-consistency. Each member is in the lowest form that was found to keep its phase and its dopants' depth, and their sites in those needn't be alike. r²SCAN+rVV10's segregation energies, against 4 estimated from annealed surfaces (Y in ZrO2 and Al2O3, Ca in MgO and Mg in Al2O3): 143% off on average (our mark is 50%), and 3 are too large in size; 4 of 4 have the right sign. This missed our marks. Their trends across dopants, and the solution energies, are unchecked. A search with twice the effort, from another seed, found a lower form, by over 0.05 eV a cell, in 3 of 35 of the dopants' depths that keep their phase. The largest gain was 1.05 eV a cell, or 70% of their mean solution energy."], "members": [{"member": "HfO2", "note": "Its record lists doubts.", "r²SCAN+rVV10": 0.13, "r²SCAN": 0.071, "PBEsol": 0.111, "LDA": 0.226, "one-shot HSE06": 0.058}, {"member": "ZrO2", "note": "Its record lists doubts.", "r²SCAN+rVV10": 0.135, "r²SCAN": 0.089, "PBEsol": 0.136, "LDA": 0.249, "one-shot HSE06": 0.108}, {"member": "Hf0.5Zr0.5O2", "note": "Its record lists doubts. With the dopants in the middle, the bonds of a face's layer change by 0.36 Å, though the film passes our mark, so the values that count from it include that rearrangement.", "r²SCAN+rVV10": 0.021, "r²SCAN": -0.025, "PBEsol": 0.006, "LDA": 0.062, "one-shot HSE06": -0.018}], "agreement": {"margin": 0.03, "all methods": {"on_each_member's_sign": {"agree": 2, "disagree": 0, "too_close_to_tell": 1}, "on_each_pair's_order": {"agree": 2, "disagree": 0, "too_close_to_tell": 1}}, "r²SCAN against r²SCAN+rVV10": {"on_each_member's_sign": {"agree": 2, "disagree": 0, "too_close_to_tell": 1}, "on_each_pair's_order": {"agree": 2, "disagree": 0, "too_close_to_tell": 1}, "mean_difference": -0.0503, "mean_absolute_difference_as_percent_of_the_mean_size": 52.8, "mean_absolute_difference_in_changes_between_members_as_percent_of_their_mean_size": 11.4}, "PBEsol against r²SCAN+rVV10": {"on_each_member's_sign": {"agree": 2, "disagree": 0, "too_close_to_tell": 1}, "on_each_pair's_order": {"agree": 2, "disagree": 0, "too_close_to_tell": 1}, "mean_difference": -0.011, "mean_absolute_difference_as_percent_of_the_mean_size": 12.2, "mean_absolute_difference_in_changes_between_members_as_percent_of_their_mean_size": 17.5}, "LDA against r²SCAN+rVV10": {"on_each_member's_sign": {"agree": 2, "disagree": 0, "too_close_to_tell": 1}, "on_each_pair's_order": {"agree": 2, "disagree": 0, "too_close_to_tell": 1}, "mean_difference": 0.0837, "mean_absolute_difference_as_percent_of_the_mean_size": 87.8, "mean_absolute_difference_in_changes_between_members_as_percent_of_their_mean_size": 64.0}, "one-shot HSE06 against r²SCAN+rVV10": {"on_each_member's_sign": {"agree": 2, "disagree": 0, "too_close_to_tell": 1}, "on_each_pair's_order": {"agree": 2, "disagree": 0, "too_close_to_tell": 1}, "mean_difference": -0.046, "mean_absolute_difference_as_percent_of_the_mean_size": 48.3, "mean_absolute_difference_in_changes_between_members_as_percent_of_their_mean_size": 39.5}}}, {"quantity": "the solution energy in the top layer, against the dopants' and the host's own compounds, in eV for each atom of the first-named dopant", "methods_and_checks": ["Single points, in VASP unless another code is named, on r²SCAN+rVV10 structures that the learned potential PET-MAD searched, at 0 K with static nuclei. One-shot HSE06 is HSE06's energy and levels on r²SCAN+rVV10's orbitals, without self-consistency. Each member is in the lowest form that was found to keep its phase and its dopants' depth, and their sites in those needn't be alike. r²SCAN+rVV10's segregation energies, against 4 estimated from annealed surfaces (Y in ZrO2 and Al2O3, Ca in MgO and Mg in Al2O3): 143% off on average (our mark is 50%), and 3 are too large in size; 4 of 4 have the right sign. This missed our marks. Their trends across dopants, and the solution energies, are unchecked. A search with twice the effort, from another seed, found a lower form, by over 0.05 eV a cell, in 3 of 35 of the dopants' depths that keep their phase. The largest gain was 1.05 eV a cell, or 70% of their mean solution energy."], "members": [{"member": "HfO2", "note": "Its record lists doubts.", "r²SCAN+rVV10": -0.668, "r²SCAN": -0.671, "PBEsol": -0.805, "LDA": -0.827, "one-shot HSE06": -0.713}, {"member": "ZrO2", "note": "Its record lists doubts.", "r²SCAN+rVV10": -0.543, "r²SCAN": -0.556, "PBEsol": -0.747, "LDA": -0.774, "one-shot HSE06": -0.654}, {"member": "Hf0.5Zr0.5O2", "note": "Its record lists doubts. With the dopants in the middle, the bonds of a face's layer change by 0.36 Å, though the film passes our mark, so the values that count from it include that rearrangement.", "r²SCAN+rVV10": -0.641, "r²SCAN": -0.647, "PBEsol": -0.805, "LDA": -0.813, "one-shot HSE06": -0.717}], "agreement": {"margin": 0.03, "all methods": {"on_each_member's_sign": {"agree": 3, "disagree": 0}, "on_each_pair's_order": {"agree": 2, "disagree": 0, "too_close_to_tell": 1}}, "r²SCAN against r²SCAN+rVV10": {"on_each_member's_sign": {"agree": 3, "disagree": 0}, "on_each_pair's_order": {"agree": 2, "disagree": 0, "too_close_to_tell": 1}, "mean_difference": -0.00733, "mean_absolute_difference_as_percent_of_the_mean_size": 1.2, "mean_absolute_difference_in_changes_between_members_as_percent_of_their_mean_size": 8.0}, "PBEsol against r²SCAN+rVV10": {"on_each_member's_sign": {"agree": 3, "disagree": 0}, "on_each_pair's_order": {"agree": 2, "disagree": 0, "too_close_to_tell": 1}, "mean_difference": -0.168, "mean_absolute_difference_as_percent_of_the_mean_size": 27.3, "mean_absolute_difference_in_changes_between_members_as_percent_of_their_mean_size": 53.6}, "LDA against r²SCAN+rVV10": {"on_each_member's_sign": {"agree": 3, "disagree": 0}, "on_each_pair's_order": {"agree": 2, "disagree": 0, "too_close_to_tell": 1}, "mean_difference": -0.187, "mean_absolute_difference_as_percent_of_the_mean_size": 30.3, "mean_absolute_difference_in_changes_between_members_as_percent_of_their_mean_size": 57.6}, "one-shot HSE06 against r²SCAN+rVV10": {"on_each_member's_sign": {"agree": 3, "disagree": 0}, "on_each_pair's_order": {"agree": 2, "disagree": 0, "too_close_to_tell": 1}, "mean_difference": -0.0773, "mean_absolute_difference_as_percent_of_the_mean_size": 12.5, "mean_absolute_difference_in_changes_between_members_as_percent_of_their_mean_size": 52.8}}}, {"quantity": "the change in the top's vacuum level over the bottom's, with the dopants in the top layer, in eV", "methods_and_checks": ["Single points, in VASP unless another code is named, on r²SCAN+rVV10 structures that the learned potential PET-MAD searched, at 0 K with static nuclei. One-shot HSE06 is HSE06's energy and levels on r²SCAN+rVV10's orbitals, without self-consistency. Each member is in the lowest form that was found to keep its phase and its dopants' depth, and their sites in those needn't be alike. It hasn't been checked against measurements. A search with twice the effort, from another seed, found a lower form, by over 0.05 eV a cell, in 3 of 35 of the dopants' depths that keep their phase. The largest gain was 1.05 eV a cell, or 70% of their mean solution energy. A doped film often has several nearly tied forms, and which is lowest can change the vacuum's step by 1 eV, or as much as its whole size."], "members": [{"member": "HfO2", "note": "Its record lists doubts.", "r²SCAN+rVV10": 0.82, "r²SCAN": 0.83, "PBEsol": 0.74, "LDA": 0.74}, {"member": "ZrO2", "note": "Its record lists doubts.", "r²SCAN+rVV10": 0.85, "r²SCAN": 0.86, "PBEsol": 0.77, "LDA": 0.78}, {"member": "Hf0.5Zr0.5O2", "note": "Its record lists doubts. With the dopants in the middle, the bonds of a face's layer change by 0.36 Å, though the film passes our mark, so the values that count from it include that rearrangement.", "r²SCAN+rVV10": 0.84, "r²SCAN": 0.85, "PBEsol": 0.76, "LDA": 0.76}], "agreement": {"margin": 0.05, "all methods": {"on_each_member's_sign": {"agree": 3, "disagree": 0}, "on_each_pair's_order": {"agree": 0, "disagree": 0, "too_close_to_tell": 3}}, "r²SCAN against r²SCAN+rVV10": {"on_each_member's_sign": {"agree": 3, "disagree": 0}, "on_each_pair's_order": {"agree": 0, "disagree": 0, "too_close_to_tell": 3}, "mean_difference": 0.01, "mean_absolute_difference_as_percent_of_the_mean_size": 1.2, "mean_absolute_difference_in_changes_between_members_as_percent_of_their_mean_size": null}, "PBEsol against r²SCAN+rVV10": {"on_each_member's_sign": {"agree": 3, "disagree": 0}, "on_each_pair's_order": {"agree": 0, "disagree": 0, "too_close_to_tell": 3}, "mean_difference": -0.08, "mean_absolute_difference_as_percent_of_the_mean_size": 9.6, "mean_absolute_difference_in_changes_between_members_as_percent_of_their_mean_size": null}, "LDA against r²SCAN+rVV10": {"on_each_member's_sign": {"agree": 3, "disagree": 0}, "on_each_pair's_order": {"agree": 0, "disagree": 0, "too_close_to_tell": 3}, "mean_difference": -0.0767, "mean_absolute_difference_as_percent_of_the_mean_size": 9.2, "mean_absolute_difference_in_changes_between_members_as_percent_of_their_mean_size": null}}}]}